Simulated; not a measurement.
{"formula": "KBaPS4", "space_group": "Pnma", "property": "dielectric response", "method": {"name": "r²SCAN perturbation theory for the field, and r²SCAN+rVV10 finite displacements for the vibrations, at 0 K", "program": "dft", "known_error": "In our tests against measurements, in r²SCAN, electronic permittivities of main-group and closed-shell compounds were typically 4% too high (65 crystals), and static ones under 20 were 4% off (85, mostly measured at room temperature)."}, "notes": ["The indices and the reflectance, at normal incidence, hold well below the gap and above the vibrations, and the polarisability is by Clausius and Mossotti's relation. A single permittivity is a mean over directions, and the single index and the reflectance follow from the mean electronic permittivity. The principal indices are listed lowest first, and the birefringence is their spread.", "Tensors have x along a and y in the plane of a and b, and a Born tensor is that of the atom at its site's listed position, with a row for each direction of the field. An element's sites are numbered in the structure's order.", "The listed frequencies are harmonic, at Γ and transverse, with each degenerate set given once. Stability away from Γ wasn't calculated.", "The remaining notes are on the crystal's structure and ground state.", "The gap in r²SCAN+rVV10 is typically 20 to 30% too narrow, by our tests."], "values": {"static_permittivity": 8.31, "electronic_permittivity": 3.83, "ionic_permittivity": 4.48, "refractive_index": 1.96, "principal_refractive_indices": [1.931, 1.941, 2.001], "birefringence": 0.07, "reflectance_below_the_gap": 0.105, "electronic_polarisability_Å3_per_formula_unit": 22.2, "static_permittivity_tensor": [[8.32, 0, 0], [0, 9.33, 0], [0, 0, 7.29]], "electronic_permittivity_tensor": [[3.73, 0, 0], [0, 4.0, 0], [0, 0, 3.77]], "born_charges_e": [{"site": "K", "mean": 1.27, "tensor": [[1.22, 0, -0.24], [0, 1.26, 0], [-0.18, 0, 1.34]]}, {"site": "Ba", "mean": 2.49, "tensor": [[2.57, 0, 0.43], [0, 2.47, 0], [0.28, 0, 2.43]]}, {"site": "P", "mean": 2.34, "tensor": [[2.14, 0, 0.05], [0, 2.63, 0], [0.11, 0, 2.23]]}, {"site": "S1", "mean": -1.58, "tensor": [[-1.58, 0, -0.43], [0, -1.38, 0], [-0.56, 0, -1.78]]}, {"site": "S2", "mean": -1.48, "tensor": [[-1.72, 0, 0.18], [0, -0.98, 0], [0.24, 0, -1.74]]}, {"site": "S3", "mean": -1.52, "tensor": [[-1.31, -0.44, -0.2], [-0.54, -2.0, 0.21], [-0.26, 0.22, -1.25]]}], "infrared_active_frequencies_cm-1": [49, 57, 58, 73, 78, 81, 94, 100, 100, 112, 113, 127, 131, 145, 149, 151, 209, 222, 227, 258, 262, 266, 288, 295, 423, 425, 555, 556, 557, 562, 570], "permittivity_that_each_adds": [0.01, 0.58, 0.08, 0.01, 0.76, 0.01, 0.6, 0.08, 0.03, 0.39, 0.64, 0.22, 0.21, 0.1, 0.17, 0.11, 0.03, 0.03, 0.0, 0.03, 0.01, 0.02, 0.03, 0.02, 0.0, 0.0, 0.04, 0.0, 0.13, 0.05, 0.08], "other_optical_frequencies_cm-1": [36, 37, 44, 46, 49, 52, 57, 65, 68, 70, 80, 81, 83, 84, 86, 88, 102, 104, 108, 108, 109, 114, 127, 131, 133, 134, 139, 155, 156, 204, 206, 212, 221, 222, 256, 257, 257, 261, 264, 287, 298, 422, 424, 547, 551, 554, 555, 559, 560, 585], "highest_polar_longitudinal_frequency_cm-1": 590}, "structure": {"cell": {"a": 11.662, "b": 6.667, "c": 9.852}, "sites": [["K", "4c", 0.1107, 0.25, 0.1674], ["Ba", "4c", 0.1449, 0.25, 0.6133], ["P", "4c", 0.3188, 0.25, 0.8973], ["S", "4c", 0.4155, 0.25, 0.0719], ["S", "4c", 0.4157, 0.25, 0.7238], ["S", "8d", 0.2168, 0.002, 0.8927]], "relaxed_in": "r²SCAN+rVV10", "starting_structure": "a measured one from the Crystallography Open Database"}, "ground_state": {"method": "r²SCAN+rVV10", "program": "dft", "energy_above_hull_meV_per_atom": 0, "magnetic_order": "none"}, "notes_on_the_results": {"notes": ["Of the 4.48 that the ions add to the mean permittivity, 0.76 comes from the vibration at 78 cm⁻¹ (kinetic energy 50% Ba and 36% S), 0.64 from that at 113 cm⁻¹ (38% S, 31% Ba and 23% K) and 0.60 from that at 94 cm⁻¹ (67% K and 29% S). The lowest vibration that adds 0.1 or more is at 57 cm⁻¹ (84% K), and adds 0.58. The polar vibrations' mean frequency, weighted by what each adds and taken over inverse squares, is 91 cm⁻¹.", "The lowest optical vibration's kinetic energy is 49% Ba, 32% S and 11% K, and the highest one's 62% P and 37% S.", "The structure's symmetry forbids piezoelectricity."]}, "run_times": {"this_property": ["r²SCAN+rVV10 finite-difference Γ-point phonons with their ground state (28 atoms, 24 k-points): 3.0 min on 16 vCPUs (AMD EPYC).", "r²SCAN DFPT permittivity and Born charges with their ground state (28 atoms, 24 k-points, further k-points of its own for the field's response): 76 s on 16 vCPUs (AMD EPYC).", "Together these used 69 vCPU-minutes."]}}